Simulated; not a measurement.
{"formula": "CaAg4Ga", "space_group": "F-43m", "property": "plasma frequency and Fermi velocity", "method": {"name": "r²SCAN", "program": "The DFT code and BoltzTraP2 26.3.1", "known_error": "In our tests on 28 metals, its plasma frequencies missed the measured ones by 13% in the median and were mostly too high, most of all in the magnets Fe and FeSn, at 1.7 and 2.6 times the measured."}, "notes": ["BoltzTraP2 interpolated the bands from 413 irreducible k-points. The sums over the Fermi surface are at 300 K, without spin–orbit coupling. The plasma frequency is Drude's, unscreened. All electrons are taken to have one mean free path λ, which isn't calculated. Correlations that make electrons heavier are left out."], "values": {"plasma_frequency_eV": 5.48, "rms_fermi_velocity_1e5_m_per_s": 7.21, "resistivity_times_mean_free_path_1e-16_ohm_m2": 12.7}, "structure": {"cell": {"a": 7.814}, "sites": [["Ca", "4a", 0, 0, 0], ["Ag", "16e", 0.6247, 0.6247, 0.6247], ["Ga", "4c", 0.25, 0.25, 0.25]], "relaxed_in": "r²SCAN", "starting_structure": "a calculated one from the Alexandria database"}, "ground_state": {"method": "r²SCAN", "program": "dft", "energy_above_hull_meV_per_atom": 107, "magnetic_order": "none"}, "notes_on_the_results": {"notes": ["On their own k-mesh, these sums have 0.44 states per eV and atom at the Fermi level."]}, "run_times": {"this_property": ["r²SCAN single point with band energies, 6 runs (6 atoms, 7×7×7 k-mesh): from 18 s (bands at 35 k-points) to 93 s (bands at 320 k-points) on 4 vCPUs (Intel Xeon), summing to 4.9 min.", "r²SCAN single point with band energies (6 atoms, 7×7×7 k-mesh, bands at 413 k-points): 15 s on 16 vCPUs (Intel Xeon).", "BoltzTraP2, band interpolation and Boltzmann transport, 4 runs (6 atoms, 4 bands): from 8 s (35 irreducible k-points) to 11 s (413 irreducible k-points) on 4 vCPUs (AMD EPYC), summing to 37 s.", "Together these used 26 vCPU-minutes."]}}